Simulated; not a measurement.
{"formula": "ZrNiSb", "space_group": "Pnma", "property": "orbital make-up of the electronic states", "method": {"name": "r²SCAN, with Löwdin's projections of the states", "program": "our DFT code", "known_error": "In our tests on 61 crystals, our DFT code and VASP agreed within 0.05 eV on a centre and 1 point on a share nine times in ten, but another choice of orbitals often changes a share by 10 to 60% of itself, and typically moves a centre by 0.1 eV, or by 0.3 for an early metal's d and 0.7 for a metal's p."}, "notes": ["Our DFT code projects the states on free atoms' orbitals, made orthogonal by Löwdin's method, and our own script averages over energy, so counts and shares are approximate.", "A shell's centre is the mean energy of the middle 80% of its filled states, over all its element's atoms, and its marks are the means around their 10% and 90% points. Its count includes its share of the bonds, so a formally empty shell has one too.", "Energies are from the Fermi level, and states are counted down to −12 eV, or −17 for Zr 4d, Sb 5s and Sb 5p. A shell may have gaps between its marks, so its centre is a mean and needn't be a level. Weight in a distant band can pull a mark far out, and the centre too.", "Densities of states are of both spins, and are converged to about 5%, except beside narrow peaks and in dips. Those at the Fermi level are averaged over about 0.1 eV, so beside a steep edge they take in its tail.", "The rest of the states lies in shells that aren't named, such as most elements' outer s, or in no orbital, as between the atoms. Most metals' empty p shells aren't projected on, so their neighbours' counts and shares take in part of that weight.", "These states are calculated without spin–orbit coupling, which would split Sb 5p."], "structure": {"cell": {"a": 6.757, "b": 4.154, "c": 7.609}, "sites": [["Zr", "4c", 0.0002, 0.25, 0.1935], ["Ni", "4c", 0.3196, 0.25, 0.9112], ["Sb", "4c", 0.2064, 0.25, 0.5923]], "relaxed_in": "r²SCAN", "starting_structure": "a calculated one from the Materials Project"}, "values": {"filled_shells": {"Zr 4d": {"electrons_per_atom": 3.3, "centre_eV": -2.36, "lower_mark_eV": -6.5, "upper_mark_eV": -0.3}, "Ni 3d": {"electrons_per_atom": 9.0, "centre_eV": -2.12, "lower_mark_eV": -3.7, "upper_mark_eV": -1.0}, "Sb 5s": {"electrons_per_atom": 1.5, "centre_eV": -10.82, "lower_mark_eV": -11.7, "upper_mark_eV": -8.1}, "Sb 5p": {"electrons_per_atom": 3.7, "centre_eV": -4.33, "lower_mark_eV": -6.2, "upper_mark_eV": -1.8}}, "states_at_the_fermi_level_per_eV_per_atom": 0.48, "mean_states_per_eV_per_atom_in_ranges_from_the_fermi_level": {"−1.5 to 0 eV": 0.75, "−0.3 to 0 eV": 0.59, "0 to 0.3 eV": 0.4, "0 to 1.5 eV": 0.47}, "shares_at_the_fermi_level_percent": {"Zr 4d": 57, "Ni 3d": 29, "Sb 5p": 6, "Sb 5s": 1, "the rest": 7}, "states_at_the_fermi_level_per_eV_per_atom_of_its_element": {"Zr 4d": 0.81, "Ni 3d": 0.41, "Sb 5s": 0.007, "Sb 5p": 0.092}}, "ground_state": {"method": "r²SCAN", "program": "our DFT code", "energy_above_hull_meV_per_atom": 42, "magnetic_order": "none"}, "notes_on_the_results": {"notes": ["Within 1.5 eV of the Fermi level the density of states, per eV and atom and averaged over about 0.1 eV, is highest (1.02) at the lower end of that range. Within 1.5 eV of the Fermi level it is lowest (0.33) at +0.75 eV."]}, "run_times": {"this_property": ["Our DFT code, r²SCAN single point with density of states (12 atoms, 270 k-points, 1,440-point k-mesh for the density of states): 37 s on 16 vCPUs (AMD EPYC)."]}}